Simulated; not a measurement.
{"formula": "CsSrUBr6", "space_group": "P-31c", "property": "orbital make-up of the electronic states", "method": {"name": "r²SCAN+U (U = 1 eV on uranium), with Löwdin's projections of the states", "program": "dft", "known_error": "We haven't tested it with a U on an f shell, and without a U another choice of orbitals often changes a share by 10 to 60% of itself, and typically moves a centre by 0.1 eV, or by 0.3 for an early metal's d and 0.7 for a metal's p."}, "notes": ["The DFT code projects the states on free atoms' orbitals, made orthogonal by Löwdin's method, and our own script averages over energy, so counts and shares are approximate.", "A shell's centre is the mean energy of the middle 80% of its filled states, over all its element's atoms, and its marks are the means around their 10% and 90% points. Its count includes its share of the bonds, so a formally empty shell has one too.", "Energies are from the valence-band top, and states are counted down to −12 eV, or −17 for Cs 5p, U 6d and Br 4p. A shell may have gaps between its marks, so its centre is a mean and needn't be a level. Weight in a distant band can pull a mark far out, and the centre too.", "The U lowers the filled states of the shell that it acts on and raises the empty ones, so these figures depend on its size.", "In reality the 5f states of U are much changed by spin–orbit coupling and by correlation, which are left out, so their figures are only a rough guide.", "The shares of the highest filled and the lowest empty state are means over any states that are degenerate with them. Those within 0.3 eV can differ, since a flatter band nearby can outweigh that state.", "The rest of the states lies in shells that aren't named, such as most elements' outer s, or in no orbital, as between the atoms. Most metals' empty p shells aren't projected on, so their neighbours' counts and shares take in part of that weight.", "The empty d shell of Sr is projected on for the shares, and not for the counts.", "The empty d shell of Cs isn't projected on, so the other atoms' shares take in part of that weight.", "The d shells of Sr and U are wide enough to take in part of the neighbours' states, so their weight in the filled states can be too high.", "These states are calculated without spin–orbit coupling, which would split Br 4p and Cs 5p.", "The remaining notes are on the crystal's structure and ground state.", "The ground state's moments on uranium are the spins alone, without the orbital moments that spin–orbit coupling brings. The real moments on uranium, and their order, may be quite different, or they may vanish.", "In our tests on UO₂, CeO₂ and CeF₃, the gap in r²SCAN+U was about 1 to 3 eV too narrow (against the measured gaps in Chen and Kaltsoyannis, J. Phys. Chem. C 126, 11426, 2022; Lukens et al., Chemical Science, 2023; and Itoh et al., Journal of Luminescence, 2009).", "With spin–orbit coupling a gap in r²SCAN+U is usually too narrow, so it needn't be nearer the real one than the gap without.", "r²SCAN+U can choose the wrong magnetic order, or give one to a crystal that really has none."], "caution": "The crystal's structure or ground state is in some doubt; see the notes after the results.", "values": {"filled_shells": {"Cs 5p": {"electrons_per_atom": 6.0, "centre_eV": -8.71, "lower_mark_eV": -8.7, "upper_mark_eV": -8.7}, "U 6d": {"electrons_per_atom": 1.7, "centre_eV": null, "lower_mark_eV": null, "upper_mark_eV": -3.3}, "U 5f": {"electrons_per_atom": 3.2, "centre_eV": -0.06, "lower_mark_eV": -1.7, "upper_mark_eV": 0.0}, "Br 4p": {"electrons_per_atom": 5.5, "centre_eV": -3.25, "lower_mark_eV": -4.0, "upper_mark_eV": -2.7}}, "shares_within_0.3_eV_of_the_valence_band_top_percent": {"U 5f": 95, "Br 4p": 4}, "shares_within_0.3_eV_of_the_conduction_band_bottom_percent": {"U 5f": 79, "U 6d": 10, "Br 4p": 4, "Sr 4d": 3, "the rest": 3}, "shares_of_the_highest_filled_state_percent": {"U 5f": 95, "Br 4p": 5}, "shares_of_the_lowest_empty_state_percent": {"U 5f": 66, "U 6d": 18, "Sr 4d": 8, "Br 4p": 3, "the rest": 4}, "other_spins_edge_below_the_valence_band_top_eV": 2.59, "other_spins_edge_above_the_conduction_band_bottom_eV": 0.37, "top_and_bottom_have_opposite_spins": false}, "structure": {"cell": {"a": 7.856, "c": 15.382}, "sites": [["Cs", "2b", 0, 0, 0], ["Sr", "2c", "1/3", "2/3", 0.25], ["U", "2d", "2/3", "1/3", 0.25], ["Br", "12i", 0.0115, 0.3822, 0.6399]], "relaxed_in": "r²SCAN+U (U = 1 eV on uranium)", "starting_structure": "a calculated one from the Alexandria database"}, "ground_state": {"method": "r²SCAN+U", "program": "dft", "energy_above_hull_meV_per_atom": 31, "magnetic_order": "ferromagnetic", "kind_of_order_is_decided_in_this_method": false}, "notes_on_the_results": {"notes": ["Part of U 6d lies far down, among the s bands, which pull its lower mark down to −15.4 eV, and can pull its centre too, which comes out at −5.23 eV, so neither is given as a value.", "The highest energy at which Cs 5p holds most of the states is −8.68 eV, and the next band begins 4.25 eV above that.", "The remaining notes are on the crystal's structure and ground state.", "The magnetic order is undecided, since the lowest states are too close to rank with confidence. The spins lie 7.9 Å or more apart and hardly couple, so they would be paramagnetic at all but the lowest temperatures.", "The electrons with a U may settle in several states, and this is the lowest that a search found in this cell."]}, "run_times": {"this_property": ["r²SCAN+U single point with density of states, 2 runs (18 atoms, 48 k-points, 256-point k-mesh for the density of states, spin-polarised): 79 s to 2.1 min each on 16 vCPUs (Intel Xeon).", "Of these, the runs added for the analysis of the shells (methods run: r²SCAN+U) used 21 vCPU-minutes.", "Of these, the runs added for the analysis of the band edges (methods run: r²SCAN+U) used 34 vCPU-minutes.", "A calculation may also rest on runs that weren't added for it."]}}